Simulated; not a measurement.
{"formula": "RbPbInCl6", "space_group": "P-31c", "property": "band gap", "method": {"name": "HSE06, without phonons or spin–orbit coupling, but for the values that name the coupling", "program": "dft"}, "notes": ["The change that spin–orbit coupling makes to the gap is from HSE06 made self-consistent with it.", "In our tests on five halides of Tl or Pb, HSE06's gap with the coupling was 0.4 to 1.0 eV narrower than the measured one."], "values": {"band_gap_eV": 4.7, "gap_type": "indirect", "valence_top_at": "M", "conduction_bottom_at": "Γ", "least_direct_gap_eV": 4.86, "least_direct_gap_at": "Γ", "band_gap_with_spin_orbit_eV": 4.64, "least_direct_gap_with_spin_orbit_eV": 4.69}, "structure": {"cell": {"a": 7.176, "c": 13.138}, "sites": [["Rb", "2b", 0, 0, 0], ["Pb", "2c", "1/3", "2/3", 0.25], ["In", "2d", "2/3", "1/3", 0.25], ["Cl", "12i", 0.0377, 0.3907, 0.6372]], "relaxed_in": "r²SCAN+rVV10", "starting_structure": "a calculated one from the Alexandria database"}, "ground_state": {"method": "r²SCAN+rVV10", "program": "dft", "energy_above_hull_meV_per_atom": 47, "band_gap_eV": 4.01, "band_gap_with_spin_orbit_eV": 3.99, "magnetic_order": "none"}, "notes_on_the_results": {"on_the_method": {"known_error": "In our tests on ten ionic halides to which it gave 4 to 6 eV, HSE06 was 1.1 to 2.6 eV narrower than the measured band gap."}}, "run_times": {"this_property": ["HSE06 single point with band energies (18 atoms, 12 k-points, bands at 2 k-points): 44 s on 16 vCPUs (Intel Xeon).", "HSE06 single point (18 atoms, 12 k-points): 23 s on 16 vCPUs (Intel Xeon).", "HSE06+SOC single point (18 atoms, 12 k-points): 1.9 min on 16 vCPUs (Intel Xeon).", "Together these used 47 vCPU-minutes."]}}